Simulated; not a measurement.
{"fragment": "CH3N(CH)CH2CH2N(CH3)CH3", "formula": "C6H14N2", "face": "NiAl(110)", "about": "Part of a network of reactions for the thermal atomic layer deposition of NiAl on itself. The slab was cut from the crystal at rev-vdW-DF2's lattice (a = 2.881 Å), and is 6.2 Å thick, with its lowest 50% of atoms held and Al and Ni outermost. In rev-vdW-DF2 it had the lowest surface energy of 8 endings of 5 low-index faces that aren't polar, each in its smallest cell, at chemical potentials midway between those of the film's equilibria with its two neighbouring solids. In rev-vdW-DF2's tests of this slab with Cl, CO and an adatom, a finer k-mesh than the energies' moved an energy of adsorption by up to 0.02 eV (1.2%), a wider cell (where the site was the same) by 0.01 eV (1.1%), and more held layers by 0.04 eV (2.9%), where the percentages are of those energies' mean size.", "method": "Plane-wave PAW DFT. rev-vdW-DF2 made the structures and vibrations, from starts that learned potentials proposed, and r²SCAN+rVV10, optB88-vdW and RPBE are single points on those structures. optB88-vdW is close kin to rev-vdW-DF2, so their agreement shows little, and RPBE has no dispersion, so it binds large fragments too weakly. A star marks what is adsorbed. Each fragment is alone in its cell on a clean face, where a film that grows is crowded and rough. Energies are electronic, with no zero-point energy unless they say so. The slab is Al32Ni32, with its lowest 32 atoms held, in a cell of 0.94 nm² by 22.5 Å, with a dipole correction. Its k-mesh is 2×2 shifted for structures and 3×3 for energies, which are extrapolated from a Gaussian smearing of 0.2 eV. Each energy had a search for lower electronic states. rev-vdW-DF2's also tested for a magnet, and the other methods have spin only where it found one. Free molecules and solids were relaxed in rev-vdW-DF2 too, in cells and meshes of their own, and each method has one cutoff for them and the slab. Atoms count as bonded within 1.22 times the sum of their covalent radii plus 0.1 Å, and hollows of different stacking aren't told apart. Wavenumbers are with the slab held still, so by the reduced mass the stretch of a bond to one of its atoms is too low, by up to about half where that atom is much the lighter.", "search": "The learned potential PET-MAD relaxed 112 starts, which were made by docking it at random sites. It then tried 96 changes to the lowest. Another learned potential relaxed 144 more starts. DFT relaxed 5 of the proposed structures.", "known_errors": ["Against 9 binding energies of H, O and small molecules on Ru, Rh and Ir, derived from measurements, the mean absolute error was 0.33 eV (29% of the mean size) in rev-vdW-DF2, 0.49 (43%) in r²SCAN+rVV10, 0.33 (29%) in optB88-vdW and 0.29 (25%) in RPBE. In rev-vdW-DF2, all of them were too strong. RPBE's error is mostly that of NH₃ and two alkanes, which it binds too weakly or not at all. In rev-vdW-DF2, 7 differences between them of over 0.2 eV (0.61 on average) were 25% off, and 100% had the right sign. So rev-vdW-DF2 missed our pass mark (0.2 eV and 25%, with differences under 50% off and 85% right in sign). Trends between faces are barely tested. No measured case had a halogen, a precursor or a large ligand, or was on Mo or a compound.", "A random 75 early fragments were searched again, about three times as hard and from another seed. In rev-vdW-DF2 that found a state over 0.1 eV lower (3% of a mean formation energy) in 6 of them, by at most 0.8 eV. The larger ones among them had had about 50 to 65 starts on PET-MAD, where later ones have 112."], "formation_energy_eV": {"reaction": "6 CH4(g) + 2 NH3(g) → CH3N(CH)CH2CH2N(CH3)CH3* + 8 H2(g)", "rev-vdW-DF2": 5.51, "r²SCAN+rVV10": 6.16, "optB88-vdW": 5.37, "RPBE": 8.65, "range": "3.28 eV, 51% of their mean size (0.79 eV without RPBE)", "signs": "agree"}, "in_rev-vdW-DF2": {"bonded": "C to 2 Al and 1 Ni; N to 1 Al (×2)", "bonds_to_the_slab_Å": {"C1–Ni(s)": [2.01], "C1–Al(s)": [2.01, 2.5], "N3–Al(s)": [2.04], "N14–Al(s)": [2.33]}, "own_bonds_Å": {"C1–N3": 1.51, "N3–C4": 1.48, "N3–C8": 1.49, "C8–C11": 1.53, "C11–N14": 1.5, "N14–C15": 1.48, "N14–C19": 1.48}, "bader_charge_e": -1.21, "bader_charges_e": {"C1": -0.62, "N3": -1.12, "C4": 0.29, "C8": 0.27, "C11": 0.27, "N14": -1.05, "C15": 0.28, "C19": 0.29}, "work_function_eV": {"clean": 4.89, "with_it": 3.23}, "d_band_centre_of_the_bonded_atoms_when_clean_eV": -1.53, "largest_move_of_a_slab_atom_Å": 0.28, "poses_and_their_eV_above_it_on_the_structures_mesh": [["C to 2 Al and 1 Ni; N to 1 Al (×2)", 0.0], ["C to 2 Al and 1 Ni; N to 1 Al (×2)", 0.09], ["C to 2 Al and 1 Ni; N to 1 Al (×2)", 0.14], ["C to 2 Al and 1 Ni; N to 1 Al (×2)", 0.3], ["C to 1 Al and 2 Ni; N to 1 Al (×2)", 0.44]], "structure_Å": "C1 0.00 0.00 1.47; H2 0.17 -0.68 2.32; N3 0.04 1.43 1.95; C4 1.16 1.65 2.90; H5 1.00 1.04 3.81; H6 2.09 1.35 2.40; H7 1.23 2.71 3.17; C8 -1.25 1.87 2.56; H9 -2.03 1.62 1.82; H10 -1.45 1.25 3.46; C11 -1.30 3.37 2.88; H12 -0.55 3.90 2.26; H13 -1.07 3.56 3.94; N14 -2.61 4.01 2.56; C15 -2.58 5.39 3.10; H16 -1.71 5.92 2.70; H17 -2.52 5.37 4.20; H18 -3.49 5.92 2.79; C19 -3.74 3.30 3.18; H20 -3.81 2.27 2.78; H21 -3.63 3.26 4.28; H22 -4.68 3.82 2.92; Al(s) 0.35 2.01 0.02; Al(s) -1.37 -0.45 0.07; Ni(s) 1.23 -0.43 -0.06; Al(s) -2.93 4.24 0.26"}, "run_times": ["a search for a fragment's poses with the learned potential PET-MAD (86 atoms): 659 s on 16 vCPUs (Intel Xeon).", "relaxations with a learned potential, and not DFT (86 atoms): 32 s on one shared H100.", "rev-vdW-DF2 relaxation of a slab, 6 runs (64 to 86 atoms): 23 to 211 s each on 16 vCPUs (AMD EPYC, Intel Xeon).", "rev-vdW-DF2 single point on a slab, with a search for lower electronic states, 3 runs (64 to 86 atoms): 11 to 150 s each on 16 vCPUs (AMD EPYC).", "r²SCAN+rVV10 single point on a slab, with a search for lower electronic states, 2 runs (64 to 86 atoms): 71 to 98 s each on 16 vCPUs (AMD EPYC).", "optB88-vdW single point on a slab, with a search for lower electronic states, 2 runs (64 to 86 atoms): 18 to 46 s each on 16 vCPUs (AMD EPYC, Intel Xeon).", "RPBE single point on a slab, with a search for lower electronic states, 2 runs (64 to 86 atoms): 17 to 37 s each on 16 vCPUs (AMD EPYC, Intel Xeon).", "rev-vdW-DF2 force constants of an adsorbate by finite differences in the DFT code, 4 runs (86 atoms): 254 to 421 s each on 16 vCPUs (AMD EPYC, Intel Xeon)."]}